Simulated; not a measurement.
{"formula": "Fe3Ni4", "space_group": "Immm", "property": "relaxed structure and formation energy", "method": {"name": "r²SCAN", "program": "dft", "known_error": "On magnetic metals in our tests, it missed measured formation enthalpies by 0.08 eV per atom and volumes by 2% on average. Its competing phases and elements may have used one too. Put on one zero, their energies agreed within 0.13 meV per atom in nine of ten, but about one magnetic run in fifty ended in another state."}, "notes": ["A learned potential took the relaxation's first steps, and DFT finished it. No distortion of lower symmetry was looked for, except any that an order of spins or orbitals brings, so the crystal may be unstable against one.", "The hull is built from a list of measured and predicted phases of these elements, in the same method. Most of those were relaxed by a learned potential and then loosely by DFT, which in a few left the potential's cell as it was.", "In our tests the cohesive energies of 22 transition metals missed by 0.4 eV per atom on average, and a compound carries its elements' errors in proportion.", "The states at the Fermi level are averaged over about 0.1 eV.", "A label such as Fe1 counts that element's sites, in the structure's order.", "The formation energy is relative to ferromagnetic bcc Fe and ferromagnetic fcc Ni.", "Our list of phases has no other structure of this formula, so none was compared.", "r²SCAN puts the magnetic metals Cr, Fe and Co too low in energy beside many of their compounds, so one that has been made can seem unstable, most of all where that element is among its competing phases. In our tests, the formation energies of CoSb, Co₂P, Zr₂Co, HfCo₂, FeGe, FeSi and Cr₃Si lay about 0.1 to 0.2 eV per atom above measured ones, but those of Pt's alloys with Cr or Fe (CrPt₃, FePt, FePt₃ and Fe₃Pt) lay about as far below.", "r²SCAN can give a metal moments that are too large, or that the real one lacks, and can choose the wrong order."], "structure": {"cell": {"a": 2.509, "b": 3.49, "c": 17.741}, "sites": [["Fe", "2a", 0, 0, 0], ["Fe", "4i", 0, 0, 0.1452], ["Ni", "4i", 0, 0, 0.2857], ["Ni", "4i", 0, 0, 0.4286]], "relaxed_in": "r²SCAN", "before_relaxation": {"source": "a calculated one from the Alexandria database", "space_group": "Immm", "cell": {"a": 2.507, "b": 3.561, "c": 17.618}, "sites": [["Fe", "2a", 0, 0, 0], ["Fe", "4i", 0, 0, 0.1438], ["Ni", "4i", 0, 0, 0.2862], ["Ni", "4i", 0, 0, 0.429]]}}, "values": {"formation_energy_eV_per_atom": -0.091, "energy_above_hull_meV_per_atom": 21, "cohesive_energy_eV_per_atom": 4.75, "band_gap_eV": 0.0, "states_at_fermi_level_per_eV_per_atom": 0.73, "unenhanced_sommerfeld_coefficient_mJ_per_K2_per_mol_of_atoms": 1.71, "density_g_per_cm3": 8.6, "volume_Å3_per_atom": 11.1, "magnetic_order": "ferromagnetic", "kind_of_order_is_decided_in_this_method": true, "net_moment_μB_per_formula_unit": 11.45, "dimensions_of_bonding": 3, "is_polar": false, "nearest_neighbours_Å": {"Fe–Ni": 2.47}, "neighbours": {"Fe1": "8 Ni at 2.50 Å and 4 Fe (2 at 2.51 and 2 at 2.58 Å) [cuboctahedron]", "Fe2": "9 Ni (4 at 2.47, 1 at 2.49 and 4 at 2.52 Å) and 3 Fe (2 at 2.51 and 1 at 2.58 Å) [cuboctahedron]", "Ni1": "5 Fe (4 at 2.47 and 1 at 2.49 Å) and 7 Ni (4 at 2.50, 2 at 2.51 and 1 at 2.53 Å) [cuboctahedron]", "Ni2": "8 Fe (4 at 2.50 and 4 at 2.52 Å) and 4 Ni (2 at 2.51 and 2 at 2.53 Å) [cuboctahedron]"}, "lowest_mixture_of_other_formulas": [{"formula": "FeNi", "space_group": "P4/mmm", "share_of_atoms": 0.714, "formation_energy_eV_per_atom": -0.105, "structure_is_from": "the Materials Project"}, {"formula": "FeNi3", "space_group": "Pm-3m", "share_of_atoms": 0.286, "formation_energy_eV_per_atom": -0.13, "structure_is_from": "the Materials Project"}], "energy_above_that_mixture_meV_per_atom": 21}, "notes_on_the_results": {"notes": ["The relaxed crystal is itself among the listed phases, one from Alexandria."]}, "run_times": {"relaxation_and_ground_state": ["The learned potential PET-OMat, first guess at the structure, which DFT may not use (7 atoms): 14 s on 4 vCPUs (AMD EPYC).", "r²SCAN single point, 7 runs (7 atoms): from 11 s (144 k-points, spin-polarised) to 22 s (960 k-points, spin-polarised, light settings) on 4 vCPUs (AMD EPYC), summing to 2.0 min.", "r²SCAN single point, 10 runs (spin-polarised): from 12 s (14 atoms, 360 k-points, light settings) to 50 s (28 atoms, 240 k-points, light settings) on 16 vCPUs (AMD EPYC), summing to 3.3 min.", "r²SCAN relaxation, 3 runs (spin-polarised, 6 steps): from 14 s (7 atoms, 640 k-points) to 38 s (14 atoms, 288 k-points) on 16 vCPUs (AMD EPYC), summing to 73 s.", "r²SCAN single point (7 atoms, 720 k-points, spin-polarised, light settings): 54 s on 4 vCPUs (AMD EPYC).", "r²SCAN single point (14 atoms, 392 k-points, spin-polarised, light settings): 37 s on 16 vCPUs (AMD EPYC).", "r²SCAN single point with band energies (7 atoms, 1,280 k-points, bands at 451 k-points, spin-polarised): 25 s on 16 vCPUs (AMD EPYC).", "Together these used 1.7 vCPU-hours."]}}